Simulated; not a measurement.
{"formula": "MnInF5", "space_group": "Immm", "property": "electric field gradients and quadrupole couplings", "method": {"name": "r²SCAN+U (U = 1.7 eV on Mn)", "program": "dft", "known_error": "In our tests on 74 crystals, none a known magnet or with a U, 83 quadrupole couplings lay typically 10% from the measured ones, but small ones can be far off, and in four salts with nearly degenerate d orbitals Fe's Mössbauer splittings were mostly 1.6 to 3 times too large."}, "notes": ["The gradients are for atoms at rest. Vzz is the tensor's principal value of largest size. A coupling is the size of eQVzz/h, for the isotope's tabulated quadrupole moment Q (Stone, IAEA, INDC(NDS)-0833, 2021). A site's number counts its element's sites in the structure's order.", "Spin–orbit coupling is left out, which can move the gradients at and beside In. In our tests it moved some heavy elements' by next to nothing, and Bi's in Bi₂Se₃ by over half.", "The gradients are those of the magnetic state, whose order, uneven filling of the orbitals or slight distortion can give a site a gradient or an asymmetry that the structure's symmetry forbids. Where it makes a site's atoms differ, the largest is given. An NQR line leaves out the hyperfine field of that order, which would split it.", "The remaining notes are on the crystal's structure and ground state.", "In our tests on five chlorides and bromides, the gap in r²SCAN with a U was up to 1.5 eV too narrow. We have tested no fluoride, whose gap may be several eV too narrow.", "r²SCAN+U can choose the wrong magnetic order, or give one to a crystal that really has none."], "caution": "Some of these results are doubtful; see the notes after them.", "values": {"sites": {"Mn": {"Vzz_1e21_V_per_m2": -10.2, "asymmetry": 0.67, "isotope": "55Mn", "quadrupole_coupling_size_MHz": 81.1, "highest_NQR_line_MHz": 22.7}, "In": {"Vzz_1e21_V_per_m2": 1.88, "asymmetry": 0.8, "Vzz_axis": "along c (towards a neighbouring F)", "isotope": "115In", "quadrupole_coupling_size_MHz": 35.1, "highest_NQR_line_MHz": 5.54}, "F1": {"Vzz_1e21_V_per_m2": 12.2, "asymmetry": 0.19}, "F2": {"Vzz_1e21_V_per_m2": -7.56, "asymmetry": 0.57}, "F3": {"Vzz_1e21_V_per_m2": 11.6, "asymmetry": 0.08}}}, "structure": {"cell": {"a": 4.033, "b": 6.655, "c": 8.089}, "sites": [["Mn", "2a", 0, 0, 0], ["In", "2c", 0.5, 0.5, 0], ["F", "2d", 0.5, 0, 0.5], ["F", "4h", 0, 0.3113, 0.5], ["F", "4i", 0, 0, 0.2436]], "relaxed_in": "r²SCAN+U (U = 1.7 eV on Mn)", "starting_structure": "a guess, made by putting other elements into a known structure and scaling its cell"}, "ground_state": {"method": "r²SCAN+U", "program": "dft", "energy_above_hull_meV_per_atom": 82, "magnetic_order": "antiferromagnetic"}, "notes_on_the_results": {"notes": ["By Löwdin's projections, In's p orbital along the axis of Vzz holds 0.31 electrons, and the two across it 0.32 each on average. These counts move charge from anions to cations, so they compare only between sites with like neighbours, and to about 0.03 electron. In our tests an imbalance of under 0.2 electron followed the gradient poorly.", "Where the asymmetry is near 1, Vzz's sign and axis say little.", "The remaining notes are on the crystal's structure and ground state.", "Another structure of this formula, one built by analogy in space group Cmcm, lies 9 meV per atom below the crystal."]}, "run_times": {"this_property": ["r²SCAN+U single point with electric field gradients (14 atoms, 180 k-points, spin-polarised): 16 s on 16 vCPUs (AMD EPYC).", "r²SCAN+U single point (14 atoms, 180 k-points, spin-polarised): 35 s on 16 vCPUs (Intel Xeon).", "Together these used 14 vCPU-minutes."]}}